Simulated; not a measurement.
{"material": "P6/mmm TiB₂(0001) on R-3m Ti₅Al₂C₃(0001)", "family": "joints between two conductors", "design": {"substrate": "Ti5Al2C3", "film": "TiB2", "fit": 1}, "method": "One abrupt interface between two stoichiometric slabs in vacuum, at 0 K, with the film strained to the substrate. Each crystal was relaxed beforehand in r²SCAN+rVV10 in VASP. The learned potential PET-MAD ranked its faces and endings, and with D3 chose the arrangement, and but for a ferromagnet set the film's thinning and inner displacements and each slab's far face, which DFT holds as they are. r²SCAN+rVV10 in our DFT code (PAW, 480 eV, dipole correction) relaxed up to 6 Å on each side of the interface, and the same atoms of each slab alone, for up to three pairs of endings. The values are those of the pair with the highest work of separation less what its two cuts cost in the potential.", "check_against_measurements": {"summary": "The works were compared with published values for 30 pairs. The 6 pairs of solid elements, whose values rest on estimated surface energies, were 0.27 J/m² off (root mean square), but the 24 of a metal on a carbide, nitride or boride, mostly measured as liquid drops and then raised by 28% (the median by which the solid metals' calculated surface energies exceed their liquids' measured surface tensions), were 1.3 J/m² too high on average, and their differences hardly beat predicting none (1.15 against 1.26 J/m²). The work functions of 41 faces, nearly all of elements, were 0.31 eV off, and 0.11 eV too low on average. Works between other compounds, and the distance, are unchecked. About a fifth of the library was added after this comparison: most of its magnets, ordered alloys and semimetals, every crystal of over 24 atoms, and those with Pr, Nd or a noble gas.", "properties": {"work of separation": {"bar": "missed, with an error in a change of 1.18 J/m², against a bar of 0.45 and 1.44 for predicting no change", "least_change_taken_as_resolved": "1.45 J/m²"}, "contact potential": {"bar": "missed, with an error in a change of 0.41 eV, against a bar of 0.30 and 0.82 for predicting no change", "least_change_taken_as_resolved": "0.45 eV"}}}, "warnings": ["Nothing tests whether the two crystals would react, or whether this interface could be grown. Other faces, endings or oxygen contents can give very different values."], "substrate": {"formula": "Ti5Al2C3", "space_group": "R-3m", "lattice_lengths_A": [3.061, 3.061, 48.44], "face": "(0001)", "cells_in_the_ending": 1, "outer_planes_before_relaxing": "Ti, C at 1.1 Å, Ti at 2.4 Å", "bare_work_function_eV": 4.83}, "film": {"formula": "TiB2", "space_group": "P6/mmm", "lattice_lengths_A": [3.026, 3.026, 3.219], "face": "(0001)", "cells_in_the_ending": 1, "outer_planes_before_relaxing": "B₂, Ti at 1.6 Å", "bare_work_function_eV": 6.2}, "fit": "1 cell of TiB₂(0001) on 1 of Ti₅Al₂C₃(0001), with [2-1-10] along [1-210], in 8.1 Å² and 22 atoms; the film is strained by +1.1% and +1.1% in the plane and −0.1% along its normal", "values": {"work_of_separation_J_per_m2": 8.42, "shortest_distance_across_A": 2.42, "contact_potential_eV": 1.37}, "standard_errors": {}, "definitions": {"work_of_separation_J_per_m2": "The energy to part the interface into two relaxed slabs, with the film still strained.", "shortest_distance_across_A": "The shortest distance between an atom of the substrate and one of the film.", "contact_potential_eV": "The film's work function less the substrate's, on the bare faces that join."}, "search": ["the learned potential PET-MAD, with D3's dispersion, relaxed 48 placings of 6 pairs of endings, and has a work of separation of 8.46 J/m² for this one", "Ti₅Al₂C₃ ends, before relaxing and in one cell of its face, in Ti, C at 1.1 Å, Ti at 2.4 Å", "TiB₂ ends, before relaxing and in one cell of its face, in B₂, Ti at 1.6 Å"], "other_endings": [], "bonding": "shortest distance across 2.42 Å (B–Ti, the film's atom first); contacts within 1.17 times their covalent radii and 0.7 Å of both atoms' shortest: B–Ti 73.9 per nm² at 2.42–2.45 Å", "structure": {"cell_A": [[3.061, 0.0, 0.0], [-1.53, 2.651, 0.0], [0.0, 0.0, 40.32]], "symbols": "Al Ti C Ti Al Ti C Ti C Ti Ti B B Ti B B Ti B B Ti B B", "substrate_atoms": 10, "positions_from_the_learned_potential_A": [[1.54, 0.88, 6.81], [-1.53, 2.65, 9.04], [0.0, 1.77, 10.2], [1.53, 0.88, 11.34], [0.0, 0.0, 13.59], [1.53, 0.88, 15.88], [0.0, 1.77, 16.94], [-0.0, 0.0, 18.27], [1.53, 0.88, 19.48], [0.0, 1.77, 20.68], [0.0, 1.77, 33.51], [1.54, 0.88, 31.95], [0.0, 0.0, 31.95], [0.01, 1.77, 30.33], [1.54, 0.88, 28.74], [0.01, 0.0, 28.74], [0.01, 1.77, 27.13], [1.54, 0.88, 25.54], [0.01, 0.0, 25.53], [0.01, 1.77, 23.93], [1.54, 0.88, 22.37], [0.0, 0.0, 22.32]], "relaxed_positions_A": [[1.54, 0.88, 6.81], [-1.53, 2.65, 9.04], [0.0, 1.77, 10.2], [1.53, 0.88, 11.34], [0.0, 0.0, 13.59], [1.53, 0.88, 15.88], [0.0, 1.77, 16.94], [-0.0, 0.0, 18.28], [1.53, 0.88, 19.48], [0.0, 1.77, 20.66], [0.0, 1.77, 33.51], [1.53, 0.88, 31.95], [0.0, -0.0, 31.95], [0.0, 1.77, 30.33], [1.53, 0.88, 28.74], [0.0, 0.0, 28.74], [0.0, 1.77, 27.13], [1.53, 0.88, 25.54], [0.0, 0.0, 25.53], [0.0, 1.77, 23.94], [1.53, 0.88, 22.35], [0.0, 0.0, 22.32]], "largest_force_eV_per_A": 0.041}, "run_times": ["structure search with the learned potential PET-MAD and D3 (22 atoms): 69 s on 16 vCPUs (AMD EPYC).", "r²SCAN+rVV10 relaxation of a slab in our DFT code, 3 runs (10 to 22 atoms): 11 to 24 s each on 16 vCPUs (AMD EPYC).", "r²SCAN+rVV10 single point of a slab in our DFT code, 3 runs (10 to 22 atoms): 9 to 24 s each on 16 vCPUs (AMD EPYC)."]}